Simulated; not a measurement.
{"formula": "Hg(CF3SO3)2·2H2O", "space_group": "P-1", "property": "orbital make-up of the electronic states", "method": {"name": "r²SCAN+rVV10, with Löwdin's projections of the states", "program": "our DFT code", "known_error": "In our tests on 61 crystals, our DFT code and VASP agreed within 0.05 eV on a centre and 1 point on a share nine times in ten, but another choice of orbitals often changes a share by 10 to 60% of itself, and typically moves a centre by 0.1 eV, or by 0.3 for an early metal's d and 0.7 for a metal's p."}, "notes": ["Our DFT code projects the states on free atoms' orbitals, made orthogonal by Löwdin's method, and our own script averages over energy, so counts and shares are approximate.", "A shell's centre is the mean energy of the middle 80% of its filled states, over all its element's atoms, and its marks are the means around their 10% and 90% points. Its count includes its share of the bonds, so a formally empty shell has one too.", "What a shell has below the lowest energy that is counted, as in the 2s bands of N, O and F, is left out, so its count can be short.", "Energies are from the valence-band top, and states are counted down to −12 eV, or −17 for Hg 5d. A shell may have gaps between its marks, so its centre is a mean and needn't be a level. Weight in a distant band can pull a mark far out, and the centre too.", "The shares of the highest filled and the lowest empty state are means over any states that are degenerate with them. Those within 0.3 eV can differ, since a flatter band nearby can outweigh that state.", "These states are calculated without spin–orbit coupling, which would split Hg 5d.", "The remaining notes are on the crystal's structure and ground state.", "In a crystal of molecules, the gap in r²SCAN+rVV10 was typically 35 to 45% narrower than by G₀W₀ in our tests."], "caution": "Some of these results are doubtful; see the notes after them.", "structure": {"cell": {"a": 7.854, "b": 7.928, "c": 8.995, "alpha": 99.53, "beta": 99.91, "gamma": 96.47}, "sites": [["Hg", "2i", 0.2121, 0.2291, 0.0094], ["H", "2i", 0.0724, 0.4426, 0.8348], ["H", "2i", 0.0595, 0.731, 0.194], ["H", "2i", 0.324, 0.0255, 0.201], ["H", "2i", 0.4898, 0.1458, 0.179], ["C", "2i", 0.0699, 0.7765, 0.5828], ["C", "2i", 0.4831, 0.6206, 0.3365], ["S", "2i", 0.1087, 0.8023, 0.7941], ["S", "2i", 0.3994, 0.7042, 0.1629], ["O", "2i", 0.0117, 0.6459, 0.823], ["O", "2i", 0.0287, 0.955, 0.8423], ["O", "2i", 0.0657, 0.316, 0.8204], ["O", "2i", 0.268, 0.8105, 0.2085], ["O", "2i", 0.2958, 0.8217, 0.8438], ["O", "2i", 0.3276, 0.5504, 0.0485], ["O", "2i", 0.3683, 0.1449, 0.1934], ["O", "2i", 0.4497, 0.1899, 0.8633], ["F", "2i", 0.1342, 0.6381, 0.5229], ["F", "2i", 0.1006, 0.2424, 0.4722], ["F", "2i", 0.1492, 0.9155, 0.544], ["F", "2i", 0.359, 0.507, 0.3638], ["F", "2i", 0.381, 0.4596, 0.6871], ["F", "2i", 0.4681, 0.251, 0.5429]], "relaxed_in": "r²SCAN+rVV10", "starting_structure": "a measured one from the Crystallography Open Database"}, "values": {"filled_shells": {"Hg 5d": {"electrons_per_atom": 9.9, "centre_eV": -4.3, "lower_mark_eV": -6.2, "upper_mark_eV": -2.1}, "H 1s": {"electrons_per_atom": 0.3, "centre_eV": -7.26, "lower_mark_eV": -8.2, "upper_mark_eV": -4.3}, "C 2p": {"electrons_per_atom": 1.5, "centre_eV": -7.57, "lower_mark_eV": -9.6, "upper_mark_eV": -1.1}, "S 3p": {"electrons_per_atom": 1.4, "centre_eV": -5.68, "lower_mark_eV": -8.8, "upper_mark_eV": -3.4}, "O 2p": {"electrons_per_atom": 4.9, "centre_eV": -3.02, "lower_mark_eV": -7.0, "upper_mark_eV": -0.5}, "F 2p": {"electrons_per_atom": 5.1, "centre_eV": -4.94, "lower_mark_eV": -8.5, "upper_mark_eV": -2.9}}, "shares_within_0.3_eV_of_the_valence_band_top_percent": {"O 2p": 90, "Hg 5d": 7, "F 2p": 1, "the rest": 2}, "shares_within_0.3_eV_of_the_conduction_band_bottom_percent": {"O 2p": 20, "H 1s": 4, "Hg 5d": 3, "S 3p": 1, "C 2p": 1, "the rest": 71}, "shares_of_the_highest_filled_state_percent": {"O 2p": 81, "Hg 5d": 13, "F 2p": 1, "C 2p": 1, "the rest": 3}, "shares_of_the_lowest_empty_state_percent": {"O 2p": 18, "H 1s": 6, "Hg 5d": 3, "S 3p": 1, "C 2p": 1, "the rest": 72}}, "ground_state": {"method": "r²SCAN+rVV10", "program": "our DFT code", "energy_above_hull_meV_per_atom": 135, "magnetic_order": "none"}, "notes_on_the_results": {"notes": ["The rest of the states lies in shells that aren't named, such as most elements' outer s, or in no orbital, as between the atoms. At the conduction-band bottom it is so large that the named shells are a poor description. Most metals' empty p shells aren't projected on, so their neighbours' counts and shares take in part of that weight.", "The remaining notes are on the crystal's structure and ground state.", "The crystal's relaxation moved far from the starting structure.", "Its volume ends 10% smaller and its cell's c ends 9% shorter than in the measured structure from which it began. The calculation leaves out thermal and zero-point expansion."]}, "run_times": {"this_property": ["Our DFT code, r²SCAN+rVV10 single point with density of states (46 atoms, 48 k-points, 392-point k-mesh for the density of states): 4.7 min on 16 vCPUs (Intel Xeon)."]}}